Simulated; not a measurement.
{"formula": "Y2Cu3Ga", "space_group": "Imm2", "property": "Bader charges", "method": {"name": "r²SCAN, with Bader's analysis of the density", "program": "our DFT code", "known_error": "In our tests on over 100 crystals, our DFT code's and VASP's mean charges of an element differed by 0.01 e in the median, and by about 0.3 e at most, in perchlorates, where our DFT code's match a calculation with all the electrons."}, "notes": ["Sites are numbered by element in the order of the structure's list, and are given only where an element's atoms differ by 0.05 e or more.", "A Bader charge is not an oxidation state: in a salt it's usually smaller, and in an alloy it also counts how the atoms share the space.", "Our own script averages the atoms' charges, and gives any maximum of the density on a bond between two like atoms of a non-metal or metalloid to those atoms.", "Electrons between the atoms, as in an electride, count as an atom's unless the density has a maximum there."], "values": {"mean_charges_e": {"Y": 1.71, "Cu": -0.88, "Ga": -0.78}, "charges_of_unlike_sites_e": {"Cu1": -0.87, "Cu2": -0.85, "Cu3": -0.91}, "mean_basin_volumes_Å3": {"Y": 16.4, "Cu": 20.1, "Ga": 22.1}}, "structure": {"cell": {"a": 3.825, "b": 4.076, "c": 14.786}, "sites": [["Y", "2a", 0, 0, 0], ["Y", "2b", 0, 0.5, 0.2579], ["Cu", "2a", 0, 0, 0.4243], ["Cu", "2a", 0, 0, 0.5861], ["Cu", "2b", 0, 0.5, 0.8326], ["Ga", "2b", 0, 0.5, 0.6679]], "relaxed_in": "r²SCAN", "starting_structure": "a calculated one from the Alexandria database"}, "ground_state": {"method": "r²SCAN", "program": "our DFT code", "energy_above_hull_meV_per_atom": 67, "magnetic_order": "none"}, "notes_on_the_results": {"notes": ["The remaining notes are on the crystal's structure and ground state.", "Another structure of this formula, one from Alexandria in space group Fmmm, lies 29 meV per atom below the crystal."]}, "run_times": {"this_property": ["Our DFT code, r²SCAN single point with Bader charges (6 atoms, 800 k-points): 69 s on 4 vCPUs (Intel Xeon)."]}}